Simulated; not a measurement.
{"material": "amorphous SiO₂/largely crystalline HfO₂ with an oxide layer of 50% Mg and 50% Zr", "family": "dipole layers between amorphous silica and largely crystalline hafnia", "design": {"dopant": "Zr", "codopant": "Mg", "share": 50}, "added_cations_1e14_per_cm2": {"Mg": 3.63, "Zr": 3.63}, "method": "Learned potentials made this structure. NEP89 quenched the two films, and PET-MAD relaxed them, and then, with every mass set to 25 u, melted the middle of the stack at 5000 K, held it at 3200 K for 4.5 ps, cooled it to 1400 K in 9 ps and then to 100 K, and relaxed it. r²SCAN at 500 eV (PAW, Γ point, dipole correction) then relaxed it for up to 12 steps, towards 0.12 eV/Å. Atoms tagged 0 stayed where the potentials put them, and those tagged 2 moved as one body. The undoped stacks' and crystalline oxides' values were calculated beforehand in the DFT code, with the same PAW files. A threshold shift is the vacuum step of a blank, which is the same stack with a layer of HfO₂, less this stack's.", "check_against_measurements": "This method missed its check: for six elements, differences between mean shifts were 0.32 V off, where 0.25 was allowed and predicting no change gives 0.44. That supports a large change's direction, and not its size. The other quantities are unchecked. No measured shift was compared for Zr.", "limits": "There is no silicon channel, gate metal or fixed charge, and the layer was put at the interface by hand. The potentials have no explicit long-range electrostatics. PET-MAD's energies favour large dipoles more than r²SCAN's do, so it probably exaggerates differences between layers. The slab's free faces can set its gap. The melt's height is fixed by an assumed volume for each oxide, which the added thickness mostly repeats.", "note": "This is one small glass. Its step scatters from glass to glass by 0.6 to 1.2 V, depending on the layer, so only the mean of many is a prediction. A state's shares are as the DFT code divides it among the atoms, and another division would give other shares.", "zero_of_the_shifts": "The blank only adds HfO₂ to HfO₂, which should shift nothing, yet its vacuum step lies 0.26 ± 0.05 V from that of the stack with no layer, for an unknown cause. So the zero of these shifts is unsure by about that much, and those from the blank were mostly more negative than the measured ones. This layer's mean shift is negative from the blank and positive from the stack with no layer, so the calculation doesn't show which way it moves a threshold.", "threshold_shift_of_all_cells_V": {"mean": -0.186, "standard_error": 0.068, "cells": 127, "mean_from_the_stack_with_no_layer": 0.075}, "r2SCAN": {"vacuum_step_hafnia_less_silica_eV": -1.403, "slab_gap_eV": 4.245, "highest_filled_state_shares": {"Si": 0.01, "O": 0.95, "Hf": 0.01, "Zr": 0.01, "Mg": 0.02}, "lowest_empty_state_shares": {"Si": 0.0, "O": 0.38, "Hf": 0.61, "Zr": 0.0, "Mg": 0.0}, "threshold_shift_V": -0.124, "largest_force_left_eV_per_angstrom": 0.1, "dopants": {"Mg": {"effective_coordination_number": 4.15, "oxygen_bond_angstrom": 1.996, "share_of_its_oxygens_on_Si": 0.67, "share_of_its_oxygens_on_Hf": 0.25}, "Zr": {"effective_coordination_number": 5.73, "oxygen_bond_angstrom": 2.107, "share_of_its_oxygens_on_Si": 0.41, "share_of_its_oxygens_on_Hf": 0.64}}, "Si_O_Si_bridges": 41, "oxygens_on_one_Si": 14, "O_O_bonds": 0}, "structure_from_the_learned_potentials": {"cell_angstrom": [10.5, 10.5, 29.0], "elements": "Si Si O O Si O Si O Si Si O O O O O O Si O O Si O O Si O O O O O Si O O O O Si O O Si Si O O Si O Si Si O O Si Si O O O O O O Si O O O O O O O Si O O Si O Si Si O O Si O O O Hf Hf O Hf Hf O Hf Hf O O O O O O Hf O O O O O O O O O Hf Hf O O O Hf Hf O O O Hf O O O O Hf O Hf O O Hf Hf O Hf Hf Hf Hf O O O O O Hf O Hf O O O O O Hf O O O Hf O Zr O O Zr O Zr Mg O O O O O O Zr Mg Mg O Mg O", "tags": "10101111000111100010000110110000000110011110001110101001110001100001000111221222111212212211122122212112111212222121112212112121112222112121112211111111111111111111", "positions_angstrom": [[9.324, 3.438, 12.034], [3.743, 7.962, 6.494], [1.546, 9.696, 15.674], [6.683, 7.696, 8.389], [8.885, 6.341, 12.145], [1.247, 7.816, 9.822], [7.863, 8.519, 15.709], [2.707, 5.61, 9.537], [7.82, 4.75, 7.547], [2.595, 2.684, 7.823], [5.491, 1.182, 6.66], [0.959, 0.836, 11.068], [5.03, 6.029, 12.906], [6.59, 0.417, 13.06], [6.476, 9.734, 10.451], [7.615, 5.301, 9.065], [2.109, 6.927, 8.803], [10.08, 1.79, 8.66], [6.098, 6.794, 10.741], [6.416, 6.373, 9.273], [4.412, 10.348, 8.622], [3.906, 3.559, 8.143], [4.159, 0.345, 7.086], [7.795, 9.874, 16.576], [6.104, 5.604, 15.796], [9.396, 4.462, 7.384], [4.964, 3.532, 13.387], [4.849, 0.729, 11.264], [6.806, 7.455, 6.777], [1.114, 6.364, 7.671], [6.284, 1.548, 9.157], [2.072, 2.208, 9.26], [2.573, 7.153, 5.642], [4.028, 4.717, 9.263], [5.128, 5.672, 8.611], [10.347, 3.161, 10.768], [10.144, 8.12, 9.955], [6.64, 1.864, 7.591], [7.368, 5.939, 6.522], [2.685, 4.772, 12.647], [0.486, 10.178, 12.13], [8.075, 2.4, 12.139], [2.085, 8.756, 14.422], [9.496, 8.738, 6.849], [3.752, 9.564, 6.194], [1.523, 3.654, 7.15], [5.865, 10.018, 11.979], [0.598, 1.976, 9.96], [4.549, 4.238, 10.793], [0.493, 5.216, 5.454], [8.515, 4.825, 11.785], [6.892, 3.44, 7.314], [10.108, 0.264, 13.353], [9.544, 8.254, 8.41], [1.056, 6.641, 6.079], [9.351, 6.937, 10.707], [1.687, 9.372, 12.924], [10.073, 9.3, 11.073], [3.296, 7.754, 8.058], [2.926, 1.389, 6.933], [8.011, 1.134, 7.194], [1.378, 7.339, 14.728], [4.217, 4.665, 12.398], [10.473, 7.84, 5.897], [5.292, 7.533, 6.161], [9.605, 1.288, 7.166], [10.063, 10.273, 6.784], [5.457, 0.311, 9.76], [0.107, 3.94, 6.446], [7.954, 8.522, 6.307], [10.096, 2.412, 6.057], [6.03, 7.13, 12.297], [0.884, 4.195, 18.037], [0.59, 9.13, 19.794], [1.826, 3.975, 21.729], [8.546, 0.474, 23.111], [6.697, 2.222, 17.921], [4.545, 7.48, 21.536], [3.299, 0.476, 23.12], [5.96, 2.226, 22.01], [5.731, 7.816, 17.751], [1.792, 9.156, 17.84], [1.869, 2.423, 17.735], [9.797, 3.978, 21.525], [7.936, 0.832, 18.81], [9.796, 0.477, 21.529], [4.595, 2.229, 23.487], [3.2, 9.117, 19.424], [4.545, 0.48, 21.533], [0.713, 5.726, 22.011], [0.196, 2.12, 19.621], [8.531, 8.901, 19.376], [3.193, 2.451, 19.435], [9.794, 7.477, 21.526], [1.826, 7.478, 21.731], [5.464, 0.47, 17.959], [9.844, 2.229, 23.485], [7.404, 9.227, 23.535], [7.403, 5.722, 23.54], [6.886, 9.495, 18.366], [5.96, 9.226, 22.013], [8.838, 1.659, 15.239], [5.728, 2.303, 19.813], [2.153, 2.226, 23.546], [9.89, 7.362, 19.329], [9.715, 0.249, 19.408], [3.275, 5.658, 18.867], [2.154, 9.227, 23.545], [9.295, 8.682, 14.938], [3.298, 7.476, 23.122], [7.075, 0.476, 21.719], [4.545, 3.984, 21.535], [1.825, 0.476, 21.732], [2.595, 0.511, 17.954], [0.713, 2.226, 22.014], [10.461, 10.259, 17.626], [7.567, 5.315, 17.224], [5.596, 5.811, 19.963], [9.845, 9.222, 23.485], [8.549, 7.472, 23.112], [9.885, 4.102, 19.34], [7.402, 2.224, 23.534], [4.106, 0.536, 19.425], [4.408, 7.439, 19.295], [0.712, 9.225, 22.014], [2.172, 5.684, 17.019], [7.076, 3.976, 21.72], [5.367, 8.592, 12.485], [8.304, 7.25, 16.698], [3.166, 7.664, 17.302], [7.072, 7.474, 21.727], [3.298, 3.976, 23.122], [9.844, 5.723, 23.482], [8.548, 3.973, 23.11], [8.633, 5.822, 18.951], [5.812, 4.148, 17.892], [4.595, 5.727, 23.497], [6.47, 8.224, 15.008], [2.152, 5.727, 23.541], [4.49, 4.106, 19.431], [0.464, 5.764, 19.989], [0.556, 7.244, 17.556], [4.597, 9.229, 23.491], [5.958, 5.724, 22.018], [7.579, 7.095, 12.771], [4.924, 3.985, 15.583], [3.621, 5.731, 15.627], [3.675, 8.575, 14.63], [4.779, 7.414, 15.806], [8.877, 4.932, 15.831], [10.124, 0.262, 15.635], [1.089, 5.057, 13.518], [8.359, 3.458, 18.095], [3.253, 3.586, 16.877], [5.658, 9.232, 19.955], [9.991, 6.338, 13.323], [10.248, 3.544, 13.356], [6.101, 2.488, 16.017], [10.045, 6.672, 15.402], [6.079, 2.274, 12.304], [9.983, 3.338, 15.326], [0.744, 1.952, 16.164], [8.35, 1.054, 13.473], [0.882, 5.038, 15.54]]}, "structure_after_r2SCAN": {"cell_angstrom": [10.5, 10.5, 29.0], "elements": "Si Si O O Si O Si O Si Si O O O O O O Si O O Si O O Si O O O O O Si O O O O Si O O Si Si O O Si O Si Si O O Si Si O O O O O O Si O O O O O O O Si O O Si O Si Si O O Si O O O Hf Hf O Hf Hf O Hf Hf O O O O O O Hf O O O O O O O O O Hf Hf O O O Hf Hf O O O Hf O O O O Hf O Hf O O Hf Hf O Hf Hf Hf Hf O O O O O Hf O Hf O O O O O Hf O O O Hf O Zr O O Zr O Zr Mg O O O O O O Zr Mg Mg O Mg O", "tags": "10101111000111100010000110110000000110011110001110101001110001100001000111221222111212212211122122212112111212222121112212112121112222112121112211111111111111111111", "positions_angstrom": [[9.196, 3.392, 11.895], [3.743, 7.962, 6.494], [1.402, 9.506, 15.486], [6.683, 7.696, 8.389], [8.797, 6.268, 12.021], [1.239, 7.807, 9.826], [7.702, 8.349, 15.421], [2.707, 5.609, 9.532], [7.82, 4.75, 7.547], [2.595, 2.684, 7.823], [5.491, 1.182, 6.66], [0.91, 0.846, 11.052], [4.937, 6.033, 12.888], [6.507, 0.403, 13.038], [6.473, 9.747, 10.444], [7.615, 5.301, 9.065], [2.109, 6.927, 8.803], [10.08, 1.79, 8.66], [6.024, 6.772, 10.728], [6.416, 6.373, 9.273], [4.412, 10.348, 8.622], [3.906, 3.559, 8.143], [4.159, 0.345, 7.086], [7.57, 9.713, 16.259], [5.946, 5.38, 15.532], [9.396, 4.462, 7.384], [4.849, 3.489, 13.288], [4.789, 0.71, 11.222], [6.806, 7.455, 6.777], [1.114, 6.364, 7.671], [6.284, 1.548, 9.157], [2.072, 2.208, 9.26], [2.573, 7.153, 5.642], [4.028, 4.717, 9.263], [5.128, 5.672, 8.611], [10.309, 3.194, 10.694], [10.13, 8.092, 9.924], [6.64, 1.864, 7.591], [7.368, 5.939, 6.522], [2.605, 4.759, 12.492], [0.384, 10.152, 12.033], [7.957, 2.343, 11.953], [1.953, 8.59, 14.236], [9.496, 8.738, 6.849], [3.752, 9.564, 6.194], [1.523, 3.654, 7.15], [5.803, 10.009, 11.949], [0.59, 1.99, 9.941], [4.558, 4.214, 10.765], [0.493, 5.216, 5.454], [8.369, 4.77, 11.657], [6.892, 3.44, 7.314], [9.977, 0.225, 13.241], [9.544, 8.254, 8.41], [1.056, 6.641, 6.079], [9.33, 6.892, 10.63], [1.552, 9.28, 12.783], [9.976, 9.31, 10.97], [3.296, 7.754, 8.058], [2.926, 1.389, 6.933], [8.011, 1.134, 7.194], [1.271, 7.16, 14.527], [4.146, 4.657, 12.337], [10.473, 7.84, 5.897], [5.292, 7.533, 6.161], [9.605, 1.288, 7.166], [10.063, 10.273, 6.784], [5.456, 0.312, 9.745], [0.107, 3.94, 6.446], [7.954, 8.522, 6.307], [10.096, 2.412, 6.057], [5.963, 7.129, 12.282], [0.62, 3.97, 17.745], [0.395, 8.887, 19.496], [1.623, 3.731, 21.405], [8.343, 0.23, 22.787], [6.536, 1.965, 17.573], [4.342, 7.236, 21.212], [3.096, 0.232, 22.797], [5.757, 1.982, 21.686], [5.551, 7.551, 17.454], [1.627, 8.935, 17.595], [1.635, 2.185, 17.615], [9.594, 3.734, 21.201], [7.744, 0.599, 18.504], [9.593, 0.233, 21.205], [4.392, 1.986, 23.163], [3.017, 8.878, 19.156], [4.342, 0.236, 21.209], [0.51, 5.482, 21.687], [0.018, 1.892, 19.298], [8.33, 8.691, 19.09], [2.98, 2.177, 19.266], [9.591, 7.234, 21.202], [1.622, 7.234, 21.407], [5.283, 0.214, 17.648], [9.64, 1.985, 23.161], [7.2, 8.983, 23.211], [7.2, 5.478, 23.216], [6.689, 9.245, 18.046], [5.757, 8.982, 21.689], [8.709, 1.57, 15.195], [5.535, 2.069, 19.472], [1.95, 1.983, 23.222], [9.675, 7.14, 19.036], [9.493, 0.006, 19.119], [3.036, 5.452, 18.688], [1.951, 8.983, 23.221], [9.156, 8.508, 14.698], [3.095, 7.232, 22.799], [6.872, 0.232, 21.395], [4.342, 3.74, 21.211], [1.622, 0.232, 21.409], [2.427, 0.287, 17.696], [0.509, 1.982, 21.69], [10.292, 10.054, 17.371], [7.377, 5.147, 16.968], [5.405, 5.541, 19.626], [9.642, 8.979, 23.161], [8.346, 7.229, 22.788], [9.645, 3.89, 19.048], [7.199, 1.98, 23.21], [3.941, 0.29, 19.123], [4.216, 7.188, 19.003], [0.509, 8.982, 21.69], [1.999, 5.465, 16.817], [6.872, 3.732, 21.396], [5.264, 8.584, 12.389], [8.12, 7.121, 16.485], [2.99, 7.418, 17.053], [6.869, 7.23, 21.403], [3.095, 3.732, 22.798], [9.641, 5.48, 23.158], [8.345, 3.73, 22.786], [8.402, 5.615, 18.71], [5.625, 3.898, 17.553], [4.392, 5.483, 23.173], [6.314, 7.976, 14.735], [1.949, 5.483, 23.218], [4.261, 3.844, 19.085], [0.249, 5.541, 19.671], [0.366, 7.035, 17.276], [4.394, 8.985, 23.167], [5.755, 5.48, 21.694], [7.537, 7.067, 12.67], [4.738, 3.762, 15.47], [3.44, 5.475, 15.406], [3.542, 8.417, 14.426], [4.608, 7.158, 15.516], [8.747, 4.817, 15.638], [10.004, 0.134, 15.422], [0.981, 4.923, 13.346], [8.149, 3.263, 17.792], [3.093, 3.419, 16.883], [5.474, 8.994, 19.637], [9.911, 6.192, 13.171], [10.083, 3.42, 13.239], [5.863, 2.177, 15.71], [9.919, 6.542, 15.236], [5.959, 2.259, 12.192], [9.91, 3.231, 15.216], [0.686, 1.76, 15.922], [8.241, 1.107, 13.383], [0.741, 4.857, 15.332]]}, "run_times": ["melt and quench of 2 cells with the learned potential PET-MAD, 64 runs (164 atoms): 2,145 to 4,724 s each on 4 vCPUs (AMD EPYC, Intel Xeon).", "r²SCAN relaxation, 127 runs (164 atoms): 98 to 1,416 s each on 16 vCPUs (AMD EPYC, Intel Xeon).", "HSE06 single point, 4 runs (164 atoms): 370 to 740 s each on 16 vCPUs (AMD EPYC, Intel Xeon)."]}